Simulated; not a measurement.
{"material": "amorphous Hf₀.₆B₀.₄O₁.₈ on 4H-SiC", "family": "amorphous insulators on GaN and silicon carbide", "design": {"channel": "4H-SiC", "host": "Hf", "guest": "B", "share": 0.4, "nitrogen": 0}, "what": "one periodic stack of amorphous Hf₀.₆B₀.₄O₁.₈ and 4H-SiC(0001), with two interfaces", "formula": "Hf21B14C120H24O75Si120", "method": "Quenched from the melt with the learned potential PET-MAD, and partly relaxed in r²SCAN with the channel's inner planes held. The barriers use this stack's line-up, HSE06 edges for the channel, and dielectric-dependent PBE0 edges for the vibrating glass. The channel is two mirrored halves, whose backs are capped with hydrogen and face each other across a gap.", "check_against_measurements": {"summary": "Barriers for holes were compared with 18 photoemission values from three groups, mostly of simple oxides on GaN. A change of insulator within one group's values was 0.63 eV off, against 1.03 eV for predicting no change, but among the metal oxides alone it was hardly better than predicting no change. Barriers for electrons failed the same check (1.6 eV off, no better than no change), and oxynitrides, the interface's own dipole and the other properties are unchecked.", "properties": {"barrier for holes": {"bar": "missed, with an error in a change of 0.63 eV, where 0.5 was allowed and predicting no change gives 1.03", "least_change_taken_as_resolved": "0.65 eV"}}, "failed": {"barrier for electrons": "an error in a change of 1.63 eV, against a bar of 0.50 and 1.60 for predicting no change"}}, "known_limit": "Against 12 measured cases on GaN and SiC, ten of this method's conduction edges were within about 0.8 eV, as often high as low. MgO's was about 3 eV too low, and that of an oxide of Al and Ti 1.5 eV too high. So a change in the barrier for electrons between insulators was no better than predicting none.", "caveats": ["By our own rule, a cell is partly crystallised if its cations' strongest Bragg peak is over half a perfect crystal's. Glassy ones have 0.15 to 0.4 of it, and some lie between.", "The hybrid's gaps of these glasses can miss those of real films by about 2 eV either way. Silica's is 9.9 eV against a measured 8.9 (Afanas'ev and Stesmans, 2000), and MgO's barriers on GaN are 2.3 eV for holes and 0.1 for electrons, against a measured 1.2 and 2.8 (Supardan and colleagues, 2019)."], "against_photoemission": "This very pair wasn't compared. In the check's HfO₂ on 4H-SiC, the insulator's conduction edge over the channel's valence edge is 0.23 eV above one group's measured value, and the barrier for holes is 0.57 eV above one group's measured value. This design may miss by another amount.", "quench_ps": 13.8, "partly_crystallised": false, "strongest_bragg_peak_of_the_cations": 0.25, "barriers_ev": {"electrons": 1.292, "holes": 2.582}, "r2scan_gap_at_one_k_point_ev": 2.682, "largest_force_left_ev_angstrom": 0.113, "structure_from_learned_potential": {"lattice_angstrom": [[9.228, 5.328, 0.0], [-9.228, 5.328, 0.0], [0.0, 0.0, 44.837]], "sites_fractional": [["Si", 0.9958, 0.4978, 0.6115], ["Si", 0.1718, 0.8359, 0.6114], ["Si", 0.9978, 0.0004, 0.6108], ["Si", 0.167, 0.3331, 0.6115], ["Si", 0.3286, 0.6606, 0.6122], ["Si", 0.3321, 0.1651, 0.6104], ["Si", 0.4968, 0.4975, 0.6104], ["Si", 0.6649, 0.8297, 0.6107], ["Si", 0.4955, 0.9965, 0.61], ["Si", 0.6669, 0.3309, 0.6121], ["Si", 0.8298, 0.6645, 0.6119], ["Si", 0.8324, 0.1637, 0.6101], ["C", 0.1645, 0.6653, 0.5981], ["C", 0.3327, 0.0004, 0.5958], ["C", 0.1649, 0.1661, 0.597], ["C", 0.3306, 0.4975, 0.5968], ["C", 0.4969, 0.829, 0.598], ["C", 0.5001, 0.3313, 0.5977], ["C", 0.6646, 0.6647, 0.5966], ["C", 0.831, 0.9972, 0.5968], ["C", 0.665, 0.1634, 0.5973], ["C", 0.831, 0.4989, 0.5974], ["C", 0.0006, 0.833, 0.599], ["C", 0.9996, 0.332, 0.5975], ["Si", 0.1662, 0.6664, 0.5555], ["Si", 0.3331, 0.0001, 0.5545], ["Si", 0.1663, 0.1668, 0.555], ["Si", 0.3326, 0.4996, 0.555], ["Si", 0.4992, 0.8321, 0.5553], ["Si", 0.5004, 0.3331, 0.5553], ["Si", 0.6662, 0.6662, 0.5549], ["Si", 0.8329, 0.9995, 0.5548], ["Si", 0.6663, 0.1663, 0.555], ["Si", 0.8327, 0.4999, 0.5553], ["Si", 0.0002, 0.8332, 0.5557], ["Si", 0.0002, 0.3333, 0.5552], ["C", 0.1667, 0.5, 0.5411], ["C", 0.3333, 0.8333, 0.5411], ["C", 0.1667, 1.0, 0.5411], ["C", 0.3333, 0.3333, 0.5411], ["C", 0.5, 0.6667, 0.5411], ["C", 0.5, 0.1667, 0.5411], ["C", 0.6667, 0.5, 0.5411], ["C", 0.8333, 0.8333, 0.5411], ["C", 0.6667, 1.0, 0.5411], ["C", 0.8333, 0.3333, 0.5411], ["C", 0.0, 0.6667, 0.5411], ["C", 0.0, 0.1667, 0.5411], ["Si", 0.1667, 0.5, 0.4989], ["Si", 0.3333, 0.8333, 0.4989], ["Si", 0.1667, 1.0, 0.4989], ["Si", 0.3333, 0.3333, 0.4989], ["Si", 0.5, 0.6667, 0.4989], ["Si", 0.5, 0.1667, 0.4989], ["Si", 0.6667, 0.5, 0.4989], ["Si", 0.8333, 0.8333, 0.4989], ["Si", 0.6667, 1.0, 0.4989], ["Si", 0.8333, 0.3333, 0.4989], ["Si", 0.0, 0.6667, 0.4989], ["Si", 0.0, 0.1667, 0.4989], ["C", 0.1667, 0.6667, 0.4848], ["C", 0.3333, 0.0, 0.4848], ["C", 0.1667, 0.1667, 0.4848], ["C", 0.3333, 0.5, 0.4848], ["C", 0.5, 0.8333, 0.4848], ["C", 0.5, 0.3333, 0.4848], ["C", 0.6667, 0.6667, 0.4848], ["C", 0.8333, 0.0, 0.4848], ["C", 0.6667, 0.1667, 0.4848], ["C", 0.8333, 0.5, 0.4848], ["C", 0.0, 0.8333, 0.4848], ["C", 0.0, 0.3333, 0.4848], ["Si", 0.1667, 0.6667, 0.4427], ["Si", 0.3333, 0.0, 0.4427], ["Si", 0.1667, 0.1667, 0.4427], ["Si", 0.3333, 0.5, 0.4427], ["Si", 0.5, 0.8333, 0.4427], ["Si", 0.5, 0.3333, 0.4427], ["Si", 0.6667, 0.6667, 0.4427], ["Si", 0.8333, 0.0, 0.4427], ["Si", 0.6667, 0.1667, 0.4427], ["Si", 0.8333, 0.5, 0.4427], ["Si", 0.0, 0.8333, 0.4427], ["Si", 0.0, 0.3333, 0.4427], ["C", 1.0, 0.5, 0.4288], ["C", 0.1667, 0.8333, 0.4288], ["C", 0.0, 0.0, 0.4288], ["C", 0.1667, 0.3333, 0.4288], ["C", 0.3333, 0.6667, 0.4288], ["C", 0.3333, 0.1667, 0.4288], ["C", 0.5, 0.5, 0.4288], ["C", 0.6667, 0.8333, 0.4288], ["C", 0.5, 1.0, 0.4288], ["C", 0.6667, 0.3333, 0.4288], ["C", 0.8333, 0.6667, 0.4288], ["C", 0.8333, 0.1667, 0.4288], ["Si", 1.0, 0.5, 0.3866], ["Si", 0.1667, 0.8333, 0.3866], ["Si", 0.0, 0.0, 0.3866], ["Si", 0.1667, 0.3333, 0.3866], ["Si", 0.3333, 0.6667, 0.3866], ["Si", 0.3333, 0.1667, 0.3866], ["Si", 0.5, 0.5, 0.3866], ["Si", 0.6667, 0.8333, 0.3866], ["Si", 0.5, 1.0, 0.3866], ["Si", 0.6667, 0.3333, 0.3866], ["Si", 0.8333, 0.6667, 0.3866], ["Si", 0.8333, 0.1667, 0.3866], ["C", 0.1667, 0.6667, 0.3725], ["C", 0.3333, 0.0, 0.3725], ["C", 0.1667, 0.1667, 0.3725], ["C", 0.3333, 0.5, 0.3725], ["C", 0.5, 0.8333, 0.3725], ["C", 0.5, 0.3333, 0.3725], ["C", 0.6667, 0.6667, 0.3725], ["C", 0.8333, 0.0, 0.3725], ["C", 0.6667, 0.1667, 0.3725], ["C", 0.8333, 0.5, 0.3725], ["C", 0.0, 0.8333, 0.3725], ["C", 0.0, 0.3333, 0.3725], ["H", 0.1667, 0.6667, 0.3486], ["H", 0.3333, 0.0, 0.3486], ["H", 0.1667, 0.1667, 0.3486], ["H", 0.3333, 0.5, 0.3486], ["H", 0.5, 0.8333, 0.3486], ["H", 0.5, 0.3333, 0.3486], ["H", 0.6667, 0.6667, 0.3486], ["H", 0.8333, 0.0, 0.3486], ["H", 0.6667, 0.1667, 0.3486], ["H", 0.8333, 0.5, 0.3486], ["H", 0.0, 0.8333, 0.3486], ["H", 0.0, 0.3333, 0.3486], ["Si", 0.9973, 0.5019, 0.9981], ["Si", 0.1663, 0.8373, 0.0003], ["Si", 0.0011, 0.0066, 0.9988], ["Si", 0.1681, 0.336, 0.0004], ["Si", 0.3323, 0.6674, 0.9998], ["Si", 0.3323, 0.1691, 0.9999], ["Si", 0.5014, 0.5026, 0.0016], ["Si", 0.666, 0.833, 0.9996], ["Si", 0.4989, 0.0023, 0.0003], ["Si", 0.6665, 0.3368, 0.0002], ["Si", 0.8348, 0.6708, 0.0009], ["Si", 0.8329, 0.1661, 0.9982], ["C", 0.165, 0.6676, 0.0129], ["C", 0.3337, 0.0033, 0.0141], ["C", 0.1668, 0.1694, 0.0141], ["C", 0.3332, 0.5027, 0.0145], ["C", 0.4988, 0.8341, 0.0138], ["C", 0.4987, 0.3334, 0.0144], ["C", 0.6673, 0.6692, 0.0146], ["C", 0.833, 0.0009, 0.0132], ["C", 0.6675, 0.1684, 0.013], ["C", 0.8344, 0.5022, 0.0144], ["C", 0.001, 0.8395, 0.0139], ["C", 0.999, 0.3351, 0.0127], ["Si", 0.166, 0.6664, 0.0557], ["Si", 0.3335, 0.0008, 0.0561], ["Si", 0.1665, 0.1669, 0.0561], ["Si", 0.3331, 0.5006, 0.0563], ["Si", 0.4997, 0.8332, 0.056], ["Si", 0.4996, 0.333, 0.0563], ["Si", 0.6669, 0.6674, 0.0563], ["Si", 0.8335, 0.0001, 0.0556], ["Si", 0.6671, 0.167, 0.0556], ["Si", 0.8339, 0.5003, 0.0561], ["Si", 0.0002, 0.8348, 0.056], ["Si", 0.9994, 0.3336, 0.0555], ["C", 0.1667, 0.5, 0.0701], ["C", 0.3333, 0.8333, 0.0701], ["C", 0.1667, 1.0, 0.0701], ["C", 0.3333, 0.3333, 0.0701], ["C", 0.5, 0.6667, 0.0701], ["C", 0.5, 0.1667, 0.0701], ["C", 0.6667, 0.5, 0.0701], ["C", 0.8333, 0.8333, 0.0701], ["C", 0.6667, 1.0, 0.0701], ["C", 0.8333, 0.3333, 0.0701], ["C", 0.0, 0.6667, 0.0701], ["C", 0.0, 0.1667, 0.0701], ["Si", 0.1667, 0.5, 0.1123], ["Si", 0.3333, 0.8333, 0.1123], ["Si", 0.1667, 1.0, 0.1123], ["Si", 0.3333, 0.3333, 0.1123], ["Si", 0.5, 0.6667, 0.1123], ["Si", 0.5, 0.1667, 0.1123], ["Si", 0.6667, 0.5, 0.1123], ["Si", 0.8333, 0.8333, 0.1123], ["Si", 0.6667, 1.0, 0.1123], ["Si", 0.8333, 0.3333, 0.1123], ["Si", 0.0, 0.6667, 0.1123], ["Si", 0.0, 0.1667, 0.1123], ["C", 0.1667, 0.6667, 0.1264], ["C", 0.3333, 0.0, 0.1264], ["C", 0.1667, 0.1667, 0.1264], ["C", 0.3333, 0.5, 0.1264], ["C", 0.5, 0.8333, 0.1264], ["C", 0.5, 0.3333, 0.1264], ["C", 0.6667, 0.6667, 0.1264], ["C", 0.8333, 0.0, 0.1264], ["C", 0.6667, 0.1667, 0.1264], ["C", 0.8333, 0.5, 0.1264], ["C", 0.0, 0.8333, 0.1264], ["C", 0.0, 0.3333, 0.1264], ["Si", 0.1667, 0.6667, 0.1685], ["Si", 0.3333, 0.0, 0.1685], ["Si", 0.1667, 0.1667, 0.1685], ["Si", 0.3333, 0.5, 0.1685], ["Si", 0.5, 0.8333, 0.1685], ["Si", 0.5, 0.3333, 0.1685], ["Si", 0.6667, 0.6667, 0.1685], ["Si", 0.8333, 0.0, 0.1685], ["Si", 0.6667, 0.1667, 0.1685], ["Si", 0.8333, 0.5, 0.1685], ["Si", 0.0, 0.8333, 0.1685], ["Si", 0.0, 0.3333, 0.1685], ["C", 1.0, 0.5, 0.1824], ["C", 0.1667, 0.8333, 0.1824], ["C", 0.0, 0.0, 0.1824], ["C", 0.1667, 0.3333, 0.1824], ["C", 0.3333, 0.6667, 0.1824], ["C", 0.3333, 0.1667, 0.1824], ["C", 0.5, 0.5, 0.1824], ["C", 0.6667, 0.8333, 0.1824], ["C", 0.5, 1.0, 0.1824], ["C", 0.6667, 0.3333, 0.1824], ["C", 0.8333, 0.6667, 0.1824], ["C", 0.8333, 0.1667, 0.1824], ["Si", 1.0, 0.5, 0.2246], ["Si", 0.1667, 0.8333, 0.2246], ["Si", 0.0, 0.0, 0.2246], ["Si", 0.1667, 0.3333, 0.2246], ["Si", 0.3333, 0.6667, 0.2246], ["Si", 0.3333, 0.1667, 0.2246], ["Si", 0.5, 0.5, 0.2246], ["Si", 0.6667, 0.8333, 0.2246], ["Si", 0.5, 1.0, 0.2246], ["Si", 0.6667, 0.3333, 0.2246], ["Si", 0.8333, 0.6667, 0.2246], ["Si", 0.8333, 0.1667, 0.2246], ["C", 0.1667, 0.6667, 0.2387], ["C", 0.3333, 0.0, 0.2387], ["C", 0.1667, 0.1667, 0.2387], ["C", 0.3333, 0.5, 0.2387], ["C", 0.5, 0.8333, 0.2387], ["C", 0.5, 0.3333, 0.2387], ["C", 0.6667, 0.6667, 0.2387], ["C", 0.8333, 0.0, 0.2387], ["C", 0.6667, 0.1667, 0.2387], ["C", 0.8333, 0.5, 0.2387], ["C", 0.0, 0.8333, 0.2387], ["C", 0.0, 0.3333, 0.2387], ["H", 0.1667, 0.6667, 0.2626], ["H", 0.3333, 0.0, 0.2626], ["H", 0.1667, 0.1667, 0.2626], ["H", 0.3333, 0.5, 0.2626], ["H", 0.5, 0.8333, 0.2626], ["H", 0.5, 0.3333, 0.2626], ["H", 0.6667, 0.6667, 0.2626], ["H", 0.8333, 0.0, 0.2626], ["H", 0.6667, 0.1667, 0.2626], ["H", 0.8333, 0.5, 0.2626], ["H", 0.0, 0.8333, 0.2626], ["H", 0.0, 0.3333, 0.2626], ["O", 0.0815, 0.3877, 0.8418], ["Hf", 0.0005, 0.3963, 0.7401], ["Hf", 0.4086, 0.3602, 0.9334], ["Hf", 0.1736, 0.4828, 0.9339], ["B", 0.1982, 0.3004, 0.7351], ["B", 0.6781, 0.8249, 0.8281], ["O", 0.0134, 0.0266, 0.9616], ["B", 0.0598, 0.0321, 0.7281], ["O", 0.1683, 0.8524, 0.9643], ["O", 0.0354, 0.3842, 0.6966], ["O", 0.793, 0.5664, 0.7465], ["Hf", 0.2597, 0.5204, 0.6847], ["Hf", 0.5089, 0.8548, 0.9392], ["O", 0.8372, 0.1551, 0.9618], ["O", 0.0121, 0.5651, 0.7583], ["O", 0.8328, 0.1588, 0.6474], ["O", 0.5675, 0.0397, 0.8319], ["O", 0.8132, 0.3881, 0.9034], ["O", 0.9663, 0.9217, 0.7465], ["O", 0.178, 0.3443, 0.9639], ["Hf", 0.6469, 0.6293, 0.6745], ["O", 0.499, 0.4986, 0.9657], ["O", 0.3628, 0.7932, 0.9064], ["O", 0.3187, 0.1584, 0.6469], ["O", 0.2496, 0.8671, 0.735], ["O", 0.1893, 0.4086, 0.7486], ["O", 0.129, 0.1638, 0.748], ["O", 0.3266, 0.4664, 0.9136], ["O", 0.634, 0.5063, 0.8412], ["O", 0.1765, 0.3318, 0.6491], ["B", 0.5753, 0.2583, 0.7851], ["O", 0.7326, 0.1051, 0.7007], ["O", 0.3541, 0.9766, 0.6902], ["B", 0.148, 0.3364, 0.8235], ["O", 0.8392, 0.6711, 0.9651], ["O", 0.8138, 0.6634, 0.6479], ["B", 0.3249, 0.1613, 0.8766], ["O", 0.5961, 0.4299, 0.9121], ["O", 0.9813, 0.4795, 0.6476], ["O", 0.7462, 0.2413, 0.8561], ["O", 0.4645, 0.219, 0.8676], ["O", 0.2107, 0.1088, 0.8576], ["O", 0.8968, 0.0893, 0.8752], ["Hf", 0.1754, 0.1657, 0.6734], ["O", 0.0146, 0.3066, 0.9114], ["Hf", 0.0107, 0.037, 0.846], ["Hf", 0.928, 0.0233, 0.7791], ["O", 0.6804, 0.9871, 0.9107], ["O", 0.7296, 0.8102, 0.7034], ["Hf", 0.8406, 0.6738, 0.8304], ["O", 0.6645, 0.2786, 0.8097], ["O", 0.207, 0.8582, 0.6478], ["O", 0.6762, 0.8307, 0.6477], ["O", 0.9737, 0.9101, 0.8098], ["O", 0.714, 0.9237, 0.7604], ["O", 0.5741, 0.1738, 0.762], ["B", 0.9056, 0.8032, 0.8954], ["O", 0.5935, 0.7999, 0.8526], ["O", 0.7813, 0.9717, 0.8233], ["Hf", 0.1589, 0.9826, 0.9348], ["O", 0.6551, 0.8306, 0.9631], ["O", 0.8878, 0.5358, 0.8534], ["Hf", 0.6855, 0.0077, 0.8642], ["O", 0.9057, 0.8259, 0.8644], ["Hf", 0.6626, 0.3875, 0.8733], ["B", 0.9048, 0.5921, 0.7658], ["Hf", 0.8348, 0.3235, 0.6739], ["B", 0.2559, 0.9537, 0.7125], ["Hf", 0.9726, 0.4244, 0.8733], ["O", 0.1255, 0.5986, 0.8988], ["O", 0.6706, 0.4967, 0.7011], ["B", 0.6541, 0.1829, 0.8306], ["O", 0.3315, 0.6665, 0.9622], ["O", 0.492, 0.9941, 0.9636], ["B", 0.3422, 0.9412, 0.6608], ["O", 0.4969, 0.5859, 0.767], ["O", 0.8055, 0.3857, 0.7166], ["O", 0.9929, 0.0718, 0.7027], ["O", 0.2479, 0.663, 0.7128], ["O", 0.2548, 0.3215, 0.7062], ["O", 0.6692, 0.3497, 0.9642], ["O", 0.0613, 0.1933, 0.8122], ["Hf", 0.8061, 0.5107, 0.9376], ["O", 0.1714, 0.8474, 0.9041], ["O", 0.4713, 0.9861, 0.6464], ["Hf", 0.8988, 0.0941, 0.9255], ["Hf", 0.4947, 0.493, 0.805], ["O", 0.4919, 0.4998, 0.6465], ["B", 0.3194, 0.7897, 0.7275], ["Hf", 0.5712, 0.7317, 0.7371], ["O", 0.1769, 0.0232, 0.71], ["Hf", 0.6681, 0.074, 0.7438], ["O", 0.8509, 0.6704, 0.9059], ["O", 0.6815, 0.3218, 0.6482], ["O", 0.9937, 0.0181, 0.648], ["O", 0.4673, 0.8519, 0.7353], ["O", 0.314, 0.6413, 0.6484], ["O", 0.5046, 0.3338, 0.7851], ["B", 0.2205, 0.753, 0.9024], ["O", 0.6776, 0.7176, 0.8114], ["O", 0.2933, 0.4123, 0.8178], ["O", 0.898, 0.6346, 0.7933], ["O", 0.8735, 0.2004, 0.7592], ["B", 0.7547, 0.4828, 0.7214], ["O", 0.295, 0.1617, 0.9073], ["O", 0.4649, 0.6084, 0.7005], ["Hf", 0.8128, 0.9913, 0.6779], ["O", 0.3213, 0.1688, 0.9627], ["O", 0.9935, 0.5035, 0.9606], ["O", 0.9679, 0.9349, 0.9113]]}, "structure_after_r2scan": {"lattice_angstrom": [[9.228, 5.328, 0.0], [-9.228, 5.328, 0.0], [0.0, 0.0, 44.837]], "sites_fractional": [["Si", 0.9973, 0.4976, 0.6115], ["Si", 0.1727, 0.8351, 0.6113], ["Si", 0.9991, 0.9999, 0.6108], ["Si", 0.1687, 0.3328, 0.6114], ["Si", 0.3301, 0.6605, 0.6121], ["Si", 0.3336, 0.1644, 0.6104], ["Si", 0.4983, 0.4974, 0.6105], ["Si", 0.6662, 0.8297, 0.6108], ["Si", 0.4965, 0.9961, 0.6098], ["Si", 0.6685, 0.3307, 0.6121], ["Si", 0.8313, 0.6641, 0.6119], ["Si", 0.8334, 0.1634, 0.6101], ["C", 0.1656, 0.6648, 0.598], ["C", 0.3337, 1.0, 0.5957], ["C", 0.1663, 0.1656, 0.5971], ["C", 0.3322, 0.4975, 0.5969], ["C", 0.4983, 0.829, 0.598], ["C", 0.5013, 0.3313, 0.5979], ["C", 0.6658, 0.6646, 0.5967], ["C", 0.8323, 0.9971, 0.5969], ["C", 0.666, 0.1631, 0.5974], ["C", 0.8324, 0.4988, 0.5973], ["C", 0.0017, 0.8327, 0.599], ["C", 0.0008, 0.3316, 0.5976], ["Si", 0.1663, 0.6662, 0.5555], ["Si", 0.3332, 0.0001, 0.5545], ["Si", 0.1665, 0.1666, 0.555], ["Si", 0.3328, 0.4995, 0.555], ["Si", 0.4995, 0.832, 0.5553], ["Si", 0.5006, 0.333, 0.5553], ["Si", 0.6664, 0.6661, 0.555], ["Si", 0.833, 0.9994, 0.5548], ["Si", 0.6664, 0.1661, 0.5551], ["Si", 0.8329, 0.4999, 0.5554], ["Si", 0.0004, 0.8331, 0.5557], ["Si", 0.0004, 0.3331, 0.5552], ["C", 0.1667, 0.5, 0.5411], ["C", 0.3333, 0.8333, 0.5411], ["C", 0.1667, 1.0, 0.5411], ["C", 0.3333, 0.3333, 0.5411], ["C", 0.5, 0.6667, 0.5411], ["C", 0.5, 0.1667, 0.5411], ["C", 0.6667, 0.5, 0.5411], ["C", 0.8333, 0.8333, 0.5411], ["C", 0.6667, 1.0, 0.5411], ["C", 0.8333, 0.3333, 0.5411], ["C", 0.0, 0.6667, 0.5411], ["C", 0.0, 0.1667, 0.5411], ["Si", 0.1667, 0.5, 0.4989], ["Si", 0.3333, 0.8333, 0.4989], ["Si", 0.1667, 1.0, 0.4989], ["Si", 0.3333, 0.3333, 0.4989], ["Si", 0.5, 0.6667, 0.4989], ["Si", 0.5, 0.1667, 0.4989], ["Si", 0.6667, 0.5, 0.4989], ["Si", 0.8333, 0.8333, 0.4989], ["Si", 0.6667, 1.0, 0.4989], ["Si", 0.8333, 0.3333, 0.4989], ["Si", 0.0, 0.6667, 0.4989], ["Si", 0.0, 0.1667, 0.4989], ["C", 0.1667, 0.6667, 0.4848], ["C", 0.3333, 0.0, 0.4848], ["C", 0.1667, 0.1667, 0.4848], ["C", 0.3333, 0.5, 0.4848], ["C", 0.5, 0.8333, 0.4848], ["C", 0.5, 0.3333, 0.4848], ["C", 0.6667, 0.6667, 0.4848], ["C", 0.8333, 0.0, 0.4848], ["C", 0.6667, 0.1667, 0.4848], ["C", 0.8333, 0.5, 0.4848], ["C", 0.0, 0.8333, 0.4848], ["C", 0.0, 0.3333, 0.4848], ["Si", 0.1667, 0.6667, 0.4427], ["Si", 0.3333, 0.0, 0.4427], ["Si", 0.1667, 0.1667, 0.4427], ["Si", 0.3333, 0.5, 0.4427], ["Si", 0.5, 0.8333, 0.4427], ["Si", 0.5, 0.3333, 0.4427], ["Si", 0.6667, 0.6667, 0.4427], ["Si", 0.8333, 0.0, 0.4427], ["Si", 0.6667, 0.1667, 0.4427], ["Si", 0.8333, 0.5, 0.4427], ["Si", 0.0, 0.8333, 0.4427], ["Si", 0.0, 0.3333, 0.4427], ["C", 1.0, 0.5, 0.4288], ["C", 0.1667, 0.8333, 0.4288], ["C", 0.0, 0.0, 0.4288], ["C", 0.1667, 0.3333, 0.4288], ["C", 0.3333, 0.6667, 0.4288], ["C", 0.3333, 0.1667, 0.4288], ["C", 0.5, 0.5, 0.4288], ["C", 0.6667, 0.8333, 0.4288], ["C", 0.5, 1.0, 0.4288], ["C", 0.6667, 0.3333, 0.4288], ["C", 0.8333, 0.6667, 0.4288], ["C", 0.8333, 0.1667, 0.4288], ["Si", 1.0, 0.5, 0.3866], ["Si", 0.1667, 0.8333, 0.3866], ["Si", 0.0, 0.0, 0.3866], ["Si", 0.1667, 0.3333, 0.3866], ["Si", 0.3333, 0.6667, 0.3866], ["Si", 0.3333, 0.1667, 0.3866], ["Si", 0.5, 0.5, 0.3866], ["Si", 0.6667, 0.8333, 0.3866], ["Si", 0.5, 1.0, 0.3866], ["Si", 0.6667, 0.3333, 0.3866], ["Si", 0.8333, 0.6667, 0.3866], ["Si", 0.8333, 0.1667, 0.3866], ["C", 0.1667, 0.6667, 0.3725], ["C", 0.3333, 0.0, 0.3725], ["C", 0.1667, 0.1667, 0.3725], ["C", 0.3333, 0.5, 0.3725], ["C", 0.5, 0.8333, 0.3725], ["C", 0.5, 0.3333, 0.3725], ["C", 0.6667, 0.6667, 0.3725], ["C", 0.8333, 0.0, 0.3725], ["C", 0.6667, 0.1667, 0.3725], ["C", 0.8333, 0.5, 0.3725], ["C", 0.0, 0.8333, 0.3725], ["C", 0.0, 0.3333, 0.3725], ["H", 0.1667, 0.6667, 0.3486], ["H", 0.3333, 0.0, 0.3486], ["H", 0.1667, 0.1667, 0.3486], ["H", 0.3333, 0.5, 0.3486], ["H", 0.5, 0.8333, 0.3486], ["H", 0.5, 0.3333, 0.3486], ["H", 0.6667, 0.6667, 0.3486], ["H", 0.8333, 0.0, 0.3486], ["H", 0.6667, 0.1667, 0.3486], ["H", 0.8333, 0.5, 0.3486], ["H", 0.0, 0.8333, 0.3486], ["H", 0.0, 0.3333, 0.3486], ["Si", 0.9977, 0.5013, 0.9985], ["Si", 0.1664, 0.8368, 0.0006], ["Si", 0.0013, 0.0059, 0.9991], ["Si", 0.1676, 0.3355, 0.001], ["Si", 0.3328, 0.667, 1.0], ["Si", 0.3325, 0.1688, 0.0002], ["Si", 0.5011, 0.5019, 0.0017], ["Si", 0.6665, 0.8327, 0.9999], ["Si", 0.499, 0.0018, 0.0003], ["Si", 0.6664, 0.3363, 0.0001], ["Si", 0.8344, 0.6699, 0.0009], ["Si", 0.8335, 0.166, 0.9985], ["C", 0.1657, 0.6676, 0.0129], ["C", 0.3339, 0.0028, 0.0141], ["C", 0.1669, 0.1689, 0.0142], ["C", 0.3336, 0.5024, 0.0146], ["C", 0.4993, 0.8341, 0.0138], ["C", 0.4991, 0.3332, 0.0144], ["C", 0.6674, 0.6686, 0.0145], ["C", 0.8333, 0.0006, 0.0133], ["C", 0.6676, 0.1683, 0.0129], ["C", 0.8341, 0.5016, 0.0143], ["C", 0.0007, 0.8384, 0.0139], ["C", 0.9987, 0.3347, 0.013], ["Si", 0.1661, 0.6664, 0.0557], ["Si", 0.3336, 0.0007, 0.0562], ["Si", 0.1666, 0.1667, 0.0562], ["Si", 0.3333, 0.5006, 0.0564], ["Si", 0.4996, 0.8331, 0.056], ["Si", 0.4996, 0.3328, 0.0563], ["Si", 0.6669, 0.6672, 0.0563], ["Si", 0.8335, 0.9999, 0.0557], ["Si", 0.6671, 0.1669, 0.0556], ["Si", 0.8338, 0.5, 0.0561], ["Si", 1.0, 0.8346, 0.056], ["Si", 0.9992, 0.3335, 0.0556], ["C", 0.1667, 0.5, 0.0701], ["C", 0.3333, 0.8333, 0.0701], ["C", 0.1667, 1.0, 0.0701], ["C", 0.3333, 0.3333, 0.0701], ["C", 0.5, 0.6667, 0.0701], ["C", 0.5, 0.1667, 0.0701], ["C", 0.6667, 0.5, 0.0701], ["C", 0.8333, 0.8333, 0.0701], ["C", 0.6667, 1.0, 0.0701], ["C", 0.8333, 0.3333, 0.0701], ["C", 0.0, 0.6667, 0.0701], ["C", 0.0, 0.1667, 0.0701], ["Si", 0.1667, 0.5, 0.1123], ["Si", 0.3333, 0.8333, 0.1123], ["Si", 0.1667, 1.0, 0.1123], ["Si", 0.3333, 0.3333, 0.1123], ["Si", 0.5, 0.6667, 0.1123], ["Si", 0.5, 0.1667, 0.1123], ["Si", 0.6667, 0.5, 0.1123], ["Si", 0.8333, 0.8333, 0.1123], ["Si", 0.6667, 1.0, 0.1123], ["Si", 0.8333, 0.3333, 0.1123], ["Si", 0.0, 0.6667, 0.1123], ["Si", 0.0, 0.1667, 0.1123], ["C", 0.1667, 0.6667, 0.1264], ["C", 0.3333, 0.0, 0.1264], ["C", 0.1667, 0.1667, 0.1264], ["C", 0.3333, 0.5, 0.1264], ["C", 0.5, 0.8333, 0.1264], ["C", 0.5, 0.3333, 0.1264], ["C", 0.6667, 0.6667, 0.1264], ["C", 0.8333, 0.0, 0.1264], ["C", 0.6667, 0.1667, 0.1264], ["C", 0.8333, 0.5, 0.1264], ["C", 0.0, 0.8333, 0.1264], ["C", 0.0, 0.3333, 0.1264], ["Si", 0.1667, 0.6667, 0.1685], ["Si", 0.3333, 0.0, 0.1685], ["Si", 0.1667, 0.1667, 0.1685], ["Si", 0.3333, 0.5, 0.1685], ["Si", 0.5, 0.8333, 0.1685], ["Si", 0.5, 0.3333, 0.1685], ["Si", 0.6667, 0.6667, 0.1685], ["Si", 0.8333, 0.0, 0.1685], ["Si", 0.6667, 0.1667, 0.1685], ["Si", 0.8333, 0.5, 0.1685], ["Si", 0.0, 0.8333, 0.1685], ["Si", 0.0, 0.3333, 0.1685], ["C", 1.0, 0.5, 0.1824], ["C", 0.1667, 0.8333, 0.1824], ["C", 0.0, 0.0, 0.1824], ["C", 0.1667, 0.3333, 0.1824], ["C", 0.3333, 0.6667, 0.1824], ["C", 0.3333, 0.1667, 0.1824], ["C", 0.5, 0.5, 0.1824], ["C", 0.6667, 0.8333, 0.1824], ["C", 0.5, 1.0, 0.1824], ["C", 0.6667, 0.3333, 0.1824], ["C", 0.8333, 0.6667, 0.1824], ["C", 0.8333, 0.1667, 0.1824], ["Si", 1.0, 0.5, 0.2246], ["Si", 0.1667, 0.8333, 0.2246], ["Si", 0.0, 0.0, 0.2246], ["Si", 0.1667, 0.3333, 0.2246], ["Si", 0.3333, 0.6667, 0.2246], ["Si", 0.3333, 0.1667, 0.2246], ["Si", 0.5, 0.5, 0.2246], ["Si", 0.6667, 0.8333, 0.2246], ["Si", 0.5, 1.0, 0.2246], ["Si", 0.6667, 0.3333, 0.2246], ["Si", 0.8333, 0.6667, 0.2246], ["Si", 0.8333, 0.1667, 0.2246], ["C", 0.1667, 0.6667, 0.2387], ["C", 0.3333, 0.0, 0.2387], ["C", 0.1667, 0.1667, 0.2387], ["C", 0.3333, 0.5, 0.2387], ["C", 0.5, 0.8333, 0.2387], ["C", 0.5, 0.3333, 0.2387], ["C", 0.6667, 0.6667, 0.2387], ["C", 0.8333, 0.0, 0.2387], ["C", 0.6667, 0.1667, 0.2387], ["C", 0.8333, 0.5, 0.2387], ["C", 0.0, 0.8333, 0.2387], ["C", 0.0, 0.3333, 0.2387], ["H", 0.1667, 0.6667, 0.2626], ["H", 0.3333, 0.0, 0.2626], ["H", 0.1667, 0.1667, 0.2626], ["H", 0.3333, 0.5, 0.2626], ["H", 0.5, 0.8333, 0.2626], ["H", 0.5, 0.3333, 0.2626], ["H", 0.6667, 0.6667, 0.2626], ["H", 0.8333, 0.0, 0.2626], ["H", 0.6667, 0.1667, 0.2626], ["H", 0.8333, 0.5, 0.2626], ["H", 0.0, 0.8333, 0.2626], ["H", 0.0, 0.3333, 0.2626], ["O", 0.0909, 0.3877, 0.8425], ["Hf", 0.0056, 0.3949, 0.7399], ["Hf", 0.4183, 0.3587, 0.9335], ["Hf", 0.18, 0.4819, 0.9342], ["B", 0.2057, 0.3009, 0.7346], ["B", 0.6834, 0.824, 0.8284], ["O", 0.0147, 0.0258, 0.9618], ["B", 0.0668, 0.0332, 0.7282], ["O", 0.1682, 0.8518, 0.9645], ["O", 0.0397, 0.3827, 0.6964], ["O", 0.7971, 0.5634, 0.7466], ["Hf", 0.2649, 0.5199, 0.6842], ["Hf", 0.5113, 0.8533, 0.9396], ["O", 0.8387, 0.1552, 0.962], ["O", 0.0168, 0.5628, 0.7583], ["O", 0.835, 0.1582, 0.6475], ["O", 0.5695, 0.0363, 0.8331], ["O", 0.8187, 0.3874, 0.9032], ["O", 0.9729, 0.923, 0.7468], ["O", 0.1734, 0.3437, 0.9645], ["Hf", 0.6509, 0.6284, 0.6743], ["O", 0.4983, 0.4968, 0.9657], ["O", 0.3687, 0.7929, 0.9059], ["O", 0.3216, 0.1559, 0.647], ["O", 0.254, 0.8653, 0.7351], ["O", 0.1956, 0.4092, 0.7479], ["O", 0.1382, 0.1649, 0.7476], ["O", 0.3304, 0.4603, 0.9141], ["O", 0.6424, 0.5057, 0.8404], ["O", 0.1796, 0.3304, 0.6489], ["B", 0.5798, 0.2547, 0.7854], ["O", 0.7385, 0.1028, 0.7011], ["O", 0.3557, 0.971, 0.6901], ["B", 0.1547, 0.3366, 0.8235], ["O", 0.8386, 0.6682, 0.965], ["O", 0.8169, 0.6632, 0.6479], ["B", 0.3319, 0.1628, 0.8767], ["O", 0.6043, 0.4318, 0.9116], ["O", 0.9844, 0.4803, 0.6477], ["O", 0.7521, 0.2392, 0.8564], ["O", 0.4715, 0.2196, 0.8677], ["O", 0.2171, 0.1135, 0.8579], ["O", 0.9007, 0.0866, 0.8756], ["Hf", 0.1787, 0.1642, 0.673], ["O", 0.0176, 0.3057, 0.9117], ["Hf", 0.0168, 0.0388, 0.8462], ["Hf", 0.9324, 0.023, 0.7793], ["O", 0.6844, 0.9868, 0.9113], ["O", 0.7352, 0.8092, 0.7034], ["Hf", 0.8485, 0.6743, 0.8303], ["O", 0.6688, 0.2741, 0.8099], ["O", 0.2079, 0.8572, 0.6477], ["O", 0.679, 0.8302, 0.6478], ["O", 0.9789, 0.9118, 0.81], ["O", 0.7181, 0.9215, 0.7608], ["O", 0.5794, 0.1706, 0.7622], ["B", 0.9144, 0.8023, 0.8952], ["O", 0.6001, 0.7979, 0.8531], ["O", 0.7856, 0.9709, 0.8235], ["Hf", 0.1633, 0.9834, 0.9353], ["O", 0.657, 0.8306, 0.9634], ["O", 0.8957, 0.5357, 0.8531], ["Hf", 0.689, 0.0051, 0.8652], ["O", 0.9184, 0.8272, 0.8643], ["Hf", 0.6701, 0.3886, 0.8731], ["B", 0.9101, 0.5909, 0.7657], ["Hf", 0.8386, 0.3235, 0.6734], ["B", 0.259, 0.9509, 0.7124], ["Hf", 0.979, 0.4241, 0.8738], ["O", 0.1302, 0.5991, 0.8993], ["O", 0.6743, 0.4962, 0.7012], ["B", 0.6577, 0.1791, 0.8312], ["O", 0.3335, 0.6653, 0.9623], ["O", 0.4928, 0.9922, 0.9635], ["B", 0.3432, 0.9392, 0.6605], ["O", 0.5069, 0.585, 0.7668], ["O", 0.8102, 0.3848, 0.7165], ["O", 0.9978, 0.0714, 0.7028], ["O", 0.2522, 0.6615, 0.7126], ["O", 0.2613, 0.3214, 0.7057], ["O", 0.6689, 0.3493, 0.9639], ["O", 0.0661, 0.1941, 0.8121], ["Hf", 0.8131, 0.51, 0.9382], ["O", 0.1784, 0.849, 0.9043], ["O", 0.4727, 0.9858, 0.6462], ["Hf", 0.902, 0.0938, 0.9265], ["Hf", 0.5009, 0.4913, 0.805], ["O", 0.494, 0.5, 0.6468], ["B", 0.3241, 0.7882, 0.7273], ["Hf", 0.5774, 0.7305, 0.7369], ["O", 0.1821, 0.0224, 0.71], ["Hf", 0.673, 0.0709, 0.7439], ["O", 0.858, 0.6685, 0.9054], ["O", 0.6852, 0.3229, 0.6482], ["O", 0.9963, 0.0175, 0.648], ["O", 0.4711, 0.8484, 0.7356], ["O", 0.3177, 0.6426, 0.6483], ["O", 0.5087, 0.3297, 0.7856], ["B", 0.2261, 0.7534, 0.9024], ["O", 0.6828, 0.7168, 0.8116], ["O", 0.2998, 0.4113, 0.8175], ["O", 0.9049, 0.6373, 0.7929], ["O", 0.878, 0.1994, 0.7591], ["B", 0.7588, 0.4809, 0.7214], ["O", 0.3027, 0.1609, 0.9074], ["O", 0.4694, 0.6086, 0.7005], ["Hf", 0.8172, 0.9898, 0.6778], ["O", 0.3234, 0.1682, 0.9629], ["O", 0.9947, 0.5022, 0.9609], ["O", 0.9718, 0.9316, 0.9117]]}, "definitions": "The barrier for holes is the channel's valence edge less the insulator's, and that for electrons is the insulator's conduction edge less the channel's. By our own rule, the glass's valence edge passes over one filled level for every 20 anions, which in oxides usually puts it 0.2 to 0.7 eV under the highest, and with nitrogen can put it further. Its conduction edge passes over up to as many empty levels that are spread over fewer than ten atoms.", "run_times": ["r²SCAN and HSE06 on the channel's crystal (8 atoms): 8 s on 16 vCPUs (Intel Xeon).", "melt, quench and vibrations of the glass with PET-MAD, 6 runs (112 atoms): 1,293 to 2,456 s each on 4 vCPUs (AMD EPYC, Intel Xeon).", "r²SCAN relaxation of the glass in the DFT code, 6 runs (112 atoms): 254 to 1,064 s each on 16 vCPUs (AMD EPYC, Intel Xeon).", "levels of the glass in the DFT code, once with HSE06 and twice with dielectric-dependent PBE0, 6 runs (112 atoms): 406 to 943 s each on 16 vCPUs (AMD EPYC, Intel Xeon).", "melt and quench of the insulator on the channel with PET-MAD, 10 runs (278 atoms): 622 to 1,452 s each on 16 vCPUs (AMD EPYC, Intel Xeon).", "r²SCAN relaxation of the stack in the DFT code, 10 runs (374 atoms): 178 to 720 s each on 16 vCPUs (AMD EPYC, Intel Xeon)."]}